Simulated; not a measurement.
{"formula": "Ti3VGa2", "space_group": "P-3m1", "property": "relaxed structure and formation energy", "method": {"name": "r²SCAN", "program": "dft", "known_error": "On magnetic metals in our tests, it missed measured formation enthalpies by 0.08 eV per atom and volumes by 2% on average. Its competing phases and elements may have used one too. Put on one zero, their energies agreed within 0.13 meV per atom in nine of ten, but about one magnetic run in fifty ended in another state."}, "notes": ["A learned potential took the relaxation's first steps, and DFT finished it. No distortion of lower symmetry was looked for, except any that an order of spins or orbitals brings, so the crystal may be unstable against one.", "The hull is built from a list of measured and predicted phases of these elements, in the same method. Most of those were relaxed by a learned potential and then loosely by DFT, which in a few left the potential's cell as it was.", "In our tests the cohesive energies of 22 transition metals missed by 0.4 eV per atom on average, and a compound carries its elements' errors in proportion.", "The states at the Fermi level are averaged over about 0.1 eV.", "A label such as Ti1 counts that element's sites, in the structure's order.", "The formation energy is relative to ω-Ti (lower in r²SCAN than its usual form), bcc V and α-Ga.", "r²SCAN can give a metal moments that are too large, or that the real one lacks, and can choose the wrong order."], "caution": "Some of these results are doubtful; see the notes after them.", "values": {"formation_energy_eV_per_atom": -0.447, "energy_above_hull_meV_per_atom": 0, "cohesive_energy_eV_per_atom": 4.51, "band_gap_eV": 0.0, "states_at_fermi_level_per_eV_per_atom": 0.74, "unenhanced_sommerfeld_coefficient_mJ_per_K2_per_mol_of_atoms": 1.73, "density_g_per_cm3": 5.95, "volume_Å3_per_atom": 15.53, "magnetic_order": "ferromagnetic", "kind_of_order_is_decided_in_this_method": true, "net_moment_μB_per_formula_unit": 0.55, "dimensions_of_bonding": 3, "is_polar": false, "nearest_neighbours_Å": {"Ti–Ga": 2.59, "Ti–V": 2.7}, "neighbours": {"Ti1": "2 V at 2.70 Å, 6 Ga at 2.86 Å and 6 Ti at 2.99 Å", "Ti2": "5 Ga (3 at 2.59, 1 at 2.64 and 1 at 2.76 Å), 3 V at 2.84 Å and 3 Ti at 2.99 Å", "V": "8 Ti (2 at 2.70 and 6 at 2.84 Å) and 6 Ga at 2.96 Å", "Ga": "8 Ti at 2.59 to 2.86 Å and 3 V at 2.96 Å"}, "shortest_distances_of_other_pairs_Å": {"Ga–Ga": 3.59}, "lowest_mixture_of_other_formulas": [{"formula": "Ti5Ga3", "space_group": "I4/mcm", "share_of_atoms": 0.667, "formation_energy_eV_per_atom": -0.507, "structure_is_from": "the Materials Project"}, {"formula": "V7Ga", "space_group": "F4_132", "share_of_atoms": 0.167, "formation_energy_eV_per_atom": -0.147, "structure_is_from": "our own calculations"}, {"formula": "Ti4VGa3", "space_group": "I4/mcm", "share_of_atoms": 0.167, "formation_energy_eV_per_atom": -0.49, "structure_is_by_analogy": true}], "energy_above_that_mixture_meV_per_atom": -3}, "structure": {"cell": {"a": 4.464, "c": 5.398}, "sites": [["Ti", "1a", 0, 0, 0], ["Ti", "2d", "1/3", "2/3", 0.2794], ["V", "1b", 0, 0, 0.5], ["Ga", "2d", "1/3", "2/3", 0.7683]], "relaxed_in": "r²SCAN", "before_relaxation": {"source": "a guess, made by putting other elements into another crystal's structure, and relaxing or resizing it with learned potentials", "space_group": "P-3m1", "cell": {"a": 4.453, "c": 5.36}, "sites": [["Ti", "1a", 0, 0, 0], ["Ti", "2d", "1/3", "2/3", 0.2774], ["V", "1b", 0, 0, 0.5], ["Ga", "2d", "1/3", "2/3", 0.7654]]}}, "notes_on_the_results": {"notes": ["Learned potentials relaxed some other structures of this formula and put them higher, and DFT didn't calculate them, so one may still be lower. The nearest is in space group Cmmm, and is estimated to lie about 50 meV per atom higher.", "The relaxed crystal is itself among the listed phases, one built by analogy with a form of Ti₃NbAl₂."]}, "run_times": {"relaxation_and_ground_state": ["The learned potential PET-OMat, first guess at the structure, which DFT may not use (6 atoms): 14 s on 4 vCPUs (Intel Xeon).", "r²SCAN single point, 2 runs (6 atoms, spin-polarised): 13 s (5×5×5 k-mesh) and 40 s (486 k-points, light settings) on 4 vCPUs (AMD EPYC).", "r²SCAN relaxation, 3 runs (spin-polarised): from 11 s (6 atoms, 525 k-points, 6 steps) to 49 s (12 atoms, 240 k-points, 7 steps) on 16 vCPUs (AMD EPYC), summing to 79 s.", "r²SCAN single point, 8 runs: from 7 s (6 atoms, 486 k-points, light settings) to 34 s (6 atoms, 1,152 k-points, spin-polarised) on 4 vCPUs (AMD EPYC), summing to 2.4 min.", "r²SCAN single point, 4 runs (spin-polarised): from 15 s (12 atoms, 400 k-points, light settings) to 47 s (24 atoms, 288 k-points, light settings) on 16 vCPUs (AMD EPYC), summing to 97 s.", "r²SCAN single point with band energies (6 atoms, 1,152 k-points, bands at 231 k-points, spin-polarised): 22 s on 16 vCPUs (AMD EPYC).", "Together these used 67 vCPU-minutes."]}}